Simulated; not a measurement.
{"case": "B in place of Ge or Si at the interface of SiO₂ on Si₀.₇₅Ge₀.₂₅(001)", "method": "The results below are calculated by density functional theory, and not measured. Each follows the name of its functional. The learned potential PET-MAD relaxed 352 starting structures. From its lowest and displacements of the best, r²SCAN in our DFT code (PAW, 500 eV, Gaussian smearing of 0.1 eV) relaxed 34 to 0.02 eV/Å on a shifted 3×3 k-mesh, and gave the listed sites' values on 5×5. The slab has a dipole correction. Its two ends are held, at the distance that PET-MAD's relaxation or else the clean cell gave, unless r²SCAN's stress across it was over 0.3 GPa and so reset that. HSE06, also in our DFT code, ran on the whole cell at r²SCAN's structures. Its value is its difference from r²SCAN on 3×3, added to r²SCAN's. Taking that on 2×2 instead moves the energies and shifts that are given by up to 0.03 eV. For 1 of HSE06's sites our DFT code warned that a state with a gap or unpaired electrons might lie lower, which wasn't pursued. For the lower density, only each region's lowest site, and any undistorted rival of a distorted one, were relaxed again by r²SCAN in a wider cell, with spin where they had it and values on 3×3. The meshes leave a change of under about 0.03 eV between the densities unresolved. A site has spin only where a moment is given. Nothing has spin–orbit coupling.", "check_against_measurements": "This method failed its check against measurements: at Si/SiO₂, r²SCAN missed six segregation energies from silicon's interior by 0.46 eV (root mean square), binding all five donors and acceptors 0.4 to 0.5 eV too weakly, and HSE06 did no better. Four energies that involve the oxide's interior put the dopant 2.5 to 4.6 eV too high there, and five potential steps missed measured changes in the band offset, mostly at unknown densities of dopant, by 1.06 eV, against 0.64 eV for guessing no change. No measurement tested the offsets themselves, which site is lowest, or any interface but SiO₂ on Si and on SiC.", "numerical_checks": "In 13 cases at insulators, r²SCAN single points in VASP came within 0.06 eV of our DFT code's for one segregation energy each and any shift, and a finer k-mesh moved those by up to 0.03 eV. A longer search found one lower site for that energy, of N by 0.18 eV, and a form of Se in Si that only a dense sheet can take.", "limits": "This is one ordered interface at 0 K, with one dopant atom in each cell. It has no steps, dislocations, vacancies, clusters or second phases, which can dominate a real sample, and nothing tests whether so much of the dopant would dissolve.", "interface": "Calculated figures here are r²SCAN's, unless another method is named. The slab has 29 Å of Si₀.₇₅Ge₀.₂₅(001), at r²SCAN's lattice constant (a = 5.495 Å), under 17 Å of SiO₂. The Si₀.₇₅Ge₀.₂₅ is an ordered stand-in for the random alloy, in which every atom has one Ge and three Si neighbours. Its planes come in pairs, alternately of pure Si and half Ge, and it ends in one plane of pure Si, so no Ge bonds to O. The oxide is one small network of SiO₄ tetrahedra, of about 2.2 g/cm³ on average, which stands in for the glass but repeats with the cell. The middle of its widest cage is about 3.0 Å from the nearest atom. No bond dangles, and hydrogen closes both outer faces. The cell has four Si atoms that bond both to O and to the semiconductor, with which they are counted. They lie in one plane, and each has two O neighbours. Two O atoms each bridge two of them. It is from 144 networks that were annealed by switching bonds under a model of springs. Of the denser ones, the learned potential PET-MAD picked and annealed four of low energy, and r²SCAN's energies chose among those. A real interface has many local structures, and this is only one. It was relaxed in r²SCAN with its top free, and its outer atoms at both ends are held from then on. Two dozen coolings of 3 ps with PET-MAD, which began at 700 to 1900 K, all returned to it.", "definitions": "The segregation energy is that of the cell with B on the lowest site found at the interface, less that with it on the lowest found in one side's interior, both in place of Ge or Si. It is negative where the dopant prefers the interface, which reaches from about 3.9 Å under the boundary to 2.7 Å over it. The boundary is the height at which Si₀.₇₅Ge₀.₂₅, below, meets SiO₂. The energies in sites count from that lowest site at the interface. Every cell is neutral and has one dopant, so in an interior too the dopants form a sheet. Its carriers can pass to the other side, 1 to 2 nm away, so that reference isn't a bulk crystal's at a set Fermi level. The shift, or potential step, is the rise that the dopant gives to the bands of SiO₂ against those of Si₀.₇₅Ge₀.₂₅, from the electrostatic potential at each side's deep atoms. B was also tried in place of O or as an interstitial, with DFT only where the potential put that near the lowest. Sites that replace different atoms are compared at the chemical potentials that the crystals Si, Ge and SiO₂ set, which is the oxygen-poor limit, with silica or germania in the quartz form.", "warnings": ["Some of these results are doubtful; see the notes after them."], "dopant_density_in_1e14_per_cm2": 1.66, "segregation_energy_eV": {"from the interior of Si₀.₇₅Ge₀.₂₅": {"r2SCAN": -0.43, "HSE06": -0.4}, "from the interior of SiO₂": {"r2SCAN": null, "HSE06": null}}, "potential_step_eV": {"r2SCAN": 0.49, "HSE06": 0.48}, "lowest_site_at_the_interface": {"relaxed_in": "r2SCAN", "place": "the second atomic layer of Si₀.₇₅Ge₀.₂₅", "sort": "in place of Si", "height_over_the_boundary_A": -1.9, "neighbours": "3 Si at 2.05 to 2.06 Å and 1 Ge at 2.15 Å", "replaces_atom": 6}, "partition_energy_eV": {"inside SiO₂ less inside Si₀.₇₅Ge₀.₂₅": {"r2SCAN": null, "HSE06": null}}, "at_a_lower_density_in_r2SCAN": {"dopant_density_in_1e14_per_cm2": 0.83, "segregation_energy_eV": {"from the interior of Si₀.₇₅Ge₀.₂₅": -0.45, "from the interior of SiO₂": null}, "potential_step_eV": 0.34, "neighbours_at_the_interface": "3 Si at 2.03 to 2.06 Å and 1 Ge at 2.15 Å"}, "sites": [{"relaxed_in": "r2SCAN", "place": "the interior of Si₀.₇₅Ge₀.₂₅", "sort": "in place of Ge", "height_over_the_boundary_A": -12.8, "neighbours": "3 Si at 2.09 Å and 1 Ge at 2.16 Å", "replaces_atom": 37, "counts_as_the_interface": false, "energy_eV": {"r2SCAN": 0.44}}, {"relaxed_in": "r2SCAN", "place": "the interior of Si₀.₇₅Ge₀.₂₅", "sort": "in place of Si", "height_over_the_boundary_A": -11.4, "neighbours": "3 Si at 2.09 to 2.10 Å and 1 Ge at 2.15 Å", "replaces_atom": 33, "counts_as_the_interface": false, "energy_eV": {"r2SCAN": 0.43, "HSE06": 0.4}}, {"relaxed_in": "r2SCAN", "place": "the sixth atomic layer of Si₀.₇₅Ge₀.₂₅", "sort": "in place of Ge", "height_over_the_boundary_A": -7.3, "neighbours": "3 Si at 2.09 to 2.10 Å and 1 Ge at 2.15 Å", "replaces_atom": 23, "counts_as_the_interface": false, "energy_eV": {"r2SCAN": 0.45}, "raises_the_upper_ends_levels_against_the_lowers_by_eV": {"r2SCAN": 0.16}}, {"relaxed_in": "r2SCAN", "place": "the third atomic layer of Si₀.₇₅Ge₀.₂₅", "sort": "in place of Si", "height_over_the_boundary_A": -3.2, "neighbours": "3 Si at 2.06 to 2.10 Å and 1 Ge at 2.15 Å", "replaces_atom": 10, "counts_as_the_interface": true, "energy_eV": {"r2SCAN": 0.38}, "potential_step_eV": {"r2SCAN": 0.29}}, {"relaxed_in": "r2SCAN", "place": "the second atomic layer of Si₀.₇₅Ge₀.₂₅", "sort": "in place of Si", "height_over_the_boundary_A": -1.9, "neighbours": "3 Si at 2.05 to 2.06 Å and 1 Ge at 2.15 Å", "replaces_atom": 6, "counts_as_the_interface": true, "energy_eV": {"r2SCAN": 0.0, "HSE06": 0.0}, "potential_step_eV": {"r2SCAN": 0.49, "HSE06": 0.48}}, {"relaxed_in": "r2SCAN", "place": "the second atomic layer of Si₀.₇₅Ge₀.₂₅", "sort": "in place of Ge", "height_over_the_boundary_A": -1.8, "neighbours": "3 Si at 2.07 to 2.09 Å and 1 Ge at 2.14 Å", "replaces_atom": 5, "counts_as_the_interface": true, "energy_eV": {"r2SCAN": 0.25}, "potential_step_eV": {"r2SCAN": 0.6}}, {"relaxed_in": "r2SCAN", "place": "the second atomic layer of Si₀.₇₅Ge₀.₂₅", "sort": "in place of Si", "height_over_the_boundary_A": -1.8, "neighbours": "3 Si at 2.06 to 2.10 Å and 1 Ge at 2.14 Å", "replaces_atom": 8, "counts_as_the_interface": true, "energy_eV": {"r2SCAN": 0.1, "HSE06": 0.09}, "potential_step_eV": {"r2SCAN": 0.5, "HSE06": 0.48}}, {"relaxed_in": "r2SCAN", "place": "the first atomic layer of Si₀.₇₅Ge₀.₂₅", "sort": "in place of Si", "height_over_the_boundary_A": -0.3, "neighbours": "2 O at 1.37 Å and 1 Si at 2.11 Å", "replaces_atom": 3, "moved_off_that_site_A": 0.5, "counts_as_the_interface": true, "energy_eV": {"r2SCAN": 0.63}, "potential_step_eV": {"r2SCAN": 0.11}}, {"relaxed_in": "r2SCAN", "place": "the interior of SiO₂", "sort": "in place of Si", "height_over_the_boundary_A": 7.6, "neighbours": "4 O at 1.45 to 1.49 Å", "replaces_atom": 103, "moment_muB": {"r2SCAN": 0.6}, "counts_as_the_interface": false, "energy_eV": {"r2SCAN": 3.34}, "raises_the_upper_ends_levels_against_the_lowers_by_eV": {"r2SCAN": 2.53}}, {"relaxed_in": "r2SCAN", "place": "the interior of SiO₂", "sort": "in place of O", "height_over_the_boundary_A": 8.0, "neighbours": "1 O at 1.65 Å and 2 Si at 1.93 Å", "replaces_atom": 126, "moved_off_that_site_A": 0.7, "largest_move_of_another_atom_A": 0.8, "moment_muB": {"r2SCAN": 1.0}, "counts_as_the_interface": false, "energy_eV": {"r2SCAN": 2.75}, "raises_the_upper_ends_levels_against_the_lowers_by_eV": {"r2SCAN": -0.44}}, {"relaxed_in": "r2SCAN", "place": "the interior of SiO₂", "sort": "as an interstitial", "height_over_the_boundary_A": 8.6, "neighbours": "1 O at 1.32 Å and 1 Si at 1.99 Å", "largest_move_of_another_atom_A": 0.8, "moment_muB": {"r2SCAN": 1.0}, "counts_as_the_interface": false, "energy_eV": {"r2SCAN": 2.79}, "raises_the_upper_ends_levels_against_the_lowers_by_eV": {"r2SCAN": 0.16}}], "change_in_an_electrons_potential_energy": {"about": "In r²SCAN, with the dopant on that lowest site: the median over the other atoms in slices of 4 Å, against the deep atoms of Si₀.₇₅Ge₀.₂₅.", "height_over_the_boundary_A": [-29, -27, -22, -18, -14, -10, -6, -2, 2, 6, 10, 14, 17], "eV": [-0.01, -0.01, 0.0, 0.01, 0.03, 0.09, 0.25, 0.4, 0.49, 0.49, 0.49, 0.5, 0.5]}, "why_null": ["For r²SCAN's segregation energy from SiO₂, HSE06's segregation energy from SiO₂, r²SCAN's partition energy, HSE06's partition energy and the lower density's energy from SiO₂: inside SiO₂ the dopant trades charge with Si₀.₇₅Ge₀.₂₅, so that its energy there is largely that of charging the slab, and depends on its depth."], "structures": {"about": "Cartesian positions in Å, both relaxed in r²SCAN. The doped one has the lowest site at the interface, and began from PET-MAD's relaxed structure. Atoms count from 1.", "cell": [[7.7711, 0.0, 0.0], [0.0, 7.7711, 0.0], [0.0, 0.0, 60.6034]], "boundary_z": 36.75, "held_atoms": [81, 82, 83, 84, 85, 86, 87, 88, 89, 90, 91, 92, 93, 94, 95, 96, 97, 98, 105, 108, 119, 120, 121, 122, 143, 144, 148, 149, 162], "clean": ["Si 6.078 1.898 36.127", "Si 5.504 5.897 36.236", "Si 1.533 2.021 36.239", "Si 2.359 5.740 36.272", "Ge 5.836 3.930 34.938", "Si 5.748 7.756 34.843", "Ge 1.997 7.765 35.046", "Si 1.937 3.900 34.893", "Ge 3.876 3.869 33.500", "Si 3.837 0.013 33.499", "Ge 0.017 7.734 33.572", "Si 0.004 3.924 33.527", "Si 3.872 1.922 32.124", "Si 3.852 5.846 32.146", "Si 0.005 1.953 32.203", "Si 7.770 5.821 32.138", "Si 5.842 1.911 30.825", "Si 5.811 5.859 30.816", "Si 1.918 1.970 30.807", "Si 1.929 5.806 30.785", "Ge 5.847 3.883 29.454", "Si 5.804 0.002 29.433", "Ge 1.953 0.007 29.431", "Si 1.906 3.882 29.422", "Ge 3.862 3.880 28.041", "Si 3.898 0.006 28.034", "Ge 7.741 7.770 28.027", "Si 0.003 3.886 28.028", "Si 3.880 1.925 26.657", "Si 3.880 5.846 26.668", "Si 7.759 1.962 26.656", "Si 7.761 5.809 26.655", "Si 5.819 1.923 25.308", "Si 5.818 5.848 25.312", "Si 1.935 1.964 25.314", "Si 1.938 5.807 25.317", "Ge 5.842 3.887 23.938", "Si 5.800 -0.001 23.937", "Ge 1.959 -0.001 23.943", "Si 1.917 3.886 23.939", "Ge 3.857 3.885 22.535", "Si 3.897 0.000 22.536", "Ge 7.744 7.770 22.538", "Si 0.013 3.886 22.538", "Si 3.879 1.923 21.163", "Si 3.879 5.848 21.163", "Si 7.766 1.962 21.165", "Si 7.766 5.809 21.164", "Si 5.823 1.923 19.818", "Si 5.823 5.847 19.818", "Si 1.937 1.962 19.817", "Si 1.937 5.809 19.816", "Ge 5.845 3.885 18.445", "Si 5.805 0.000 18.445", "Ge 1.959 0.000 18.444", "Si 1.919 3.885 18.444", "Ge 3.860 3.885 17.041", "Si 3.902 0.000 17.043", "Ge 7.745 0.000 17.041", "Si 0.016 3.885 17.043", "Si 3.882 1.923 15.669", "Si 3.882 5.848 15.670", "Si 7.768 1.963 15.669", "Si 7.768 5.808 15.669", "Si 5.825 1.925 14.323", "Si 5.825 5.846 14.323", "Si 1.940 1.960 14.323", "Si 1.940 5.811 14.323", "Ge 5.845 3.886 12.947", "Si 5.808 0.000 12.954", "Ge 1.960 0.000 12.947", "Si 1.923 3.885 12.955", "Ge 3.858 3.886 11.545", "Si 3.908 0.000 11.554", "Ge 7.743 0.000 11.545", "Si 0.022 3.886 11.554", "Si 3.885 1.919 10.178", "Si 3.885 5.852 10.178", "Si 7.771 1.967 10.179", "Si 7.771 5.805 10.179", "Si 5.828 1.943 8.837", "Si 5.828 5.828 8.837", "Si 1.943 1.943 8.837", "Si 1.943 5.828 8.837", "Ge 5.828 3.886 7.463", "Si 5.828 0.000 7.463", "Ge 1.943 0.000 7.463", "Si 1.943 3.886 7.463", "H 4.639 3.886 6.500", "H 7.017 3.886 6.500", "H 6.982 0.000 6.528", "H 4.674 0.000 6.528", "H 3.132 0.000 6.500", "H 0.754 0.000 6.500", "H 0.789 3.886 6.528", "H 3.097 3.886 6.528", "Si 1.679 1.050 52.481", "Si 4.828 1.709 52.430", "Si 5.708 2.618 49.634", "Si 2.192 5.309 46.961", "Si 3.246 2.500 47.759", "Si 3.583 0.050 45.852", "Si 0.408 5.369 44.372", "Si 7.330 2.585 43.674", "Si 5.673 6.697 53.103", "Si 6.471 5.452 39.114", "Si 0.848 1.687 49.644", "Si 0.660 5.864 52.518", "Si 1.592 6.128 39.198", "Si 4.865 2.544 41.708", "Si 6.780 0.115 45.520", "Si 2.473 6.893 43.010", "Si 6.314 5.527 50.450", "Si 2.009 1.757 41.981", "Si 6.105 2.251 39.030", "Si 1.358 1.457 39.128", "Si 4.096 5.524 40.944", "Si 0.080 6.860 48.335", "H 1.034 1.482 53.723", "H 5.145 3.003 53.045", "H 1.519 4.835 53.103", "H 4.683 6.057 53.972", "O 3.940 5.775 36.702", "O 4.717 2.308 48.401", "O 1.003 2.541 42.951", "O 2.837 7.581 44.433", "O 5.131 1.861 40.260", "O 1.892 7.709 39.144", "O 7.511 1.467 39.168", "O 3.085 1.431 46.548", "O 4.602 4.114 41.515", "O 1.657 0.186 42.106", "O 6.360 3.845 39.051", "O 3.552 1.943 42.427", "O 3.183 6.577 46.803", "O 2.723 5.399 40.089", "O 7.180 4.125 44.143", "O 6.387 6.038 37.602", "O 1.572 5.553 37.682", "O 1.473 5.628 43.175", "O 5.177 0.104 45.642", "O 5.400 1.847 37.623", "O 7.171 6.200 53.504", "O 1.528 7.214 52.289", "O 1.319 5.033 45.647", "O 7.261 1.541 44.912", "O 7.687 1.903 36.373", "O 5.601 0.539 53.247", "O 3.244 1.429 52.516", "O 1.869 2.241 40.446", "O 3.824 6.472 42.227", "O 2.107 2.334 48.888", "O 0.114 5.846 39.786", "O 5.560 4.151 50.108", "O 0.990 1.846 51.244", "O 6.501 6.344 49.065", "O 0.839 0.116 49.308", "O 1.996 2.160 37.808", "O 0.016 5.309 51.121", "O 6.138 2.252 42.645", "O 7.269 6.691 44.551", "O 5.406 6.317 51.535", "O 7.231 2.360 49.160", "O 7.463 7.628 46.965", "O 3.104 4.016 47.231", "O 1.102 5.622 48.117", "O 5.280 6.094 40.001", "O 5.322 1.673 50.885"], "doped": ["Si 6.040 1.660 36.089", "Si 5.528 6.113 36.170", "Si 1.490 1.980 36.283", "Si 2.379 5.769 36.312", "Ge 5.827 3.908 35.066", "B 5.741 7.753 34.946", "Ge 1.968 7.754 35.033", "Si 1.933 3.888 34.950", "Ge 3.899 3.855 33.602", "Si 4.050 0.008 33.764", "Ge -0.209 7.719 33.797", "Si -0.028 3.907 33.633", "Si 3.895 1.864 32.283", "Si 3.880 5.884 32.311", "Si -0.026 1.903 32.348", "Si 7.735 5.843 32.289", "Si 5.835 1.905 30.955", "Si 5.803 5.845 30.946", "Si 1.919 1.927 30.996", "Si 1.928 5.827 30.982", "Ge 5.839 3.873 29.590", "Si 5.800 -0.008 29.571", "Ge 1.949 -0.005 29.583", "Si 1.906 3.874 29.633", "Ge 3.840 3.872 28.210", "Si 3.890 -0.004 28.185", "Ge 7.741 7.761 28.179", "Si 0.017 3.878 28.204", "Si 3.870 1.921 26.820", "Si 3.871 5.833 26.828", "Si 7.764 1.959 26.822", "Si 7.766 5.794 26.820", "Si 5.818 1.921 25.478", "Si 5.817 5.835 25.481", "Si 1.932 1.957 25.470", "Si 1.935 5.798 25.472", "Ge 5.841 3.879 24.101", "Si 5.799 -0.008 24.110", "Ge 1.956 -0.008 24.103", "Si 1.915 3.879 24.096", "Ge 3.857 3.879 22.695", "Si 3.899 -0.007 22.701", "Ge 7.739 7.764 22.701", "Si 0.011 3.879 22.696", "Si 3.880 1.916 21.324", "Si 3.880 5.842 21.324", "Si 7.764 1.954 21.326", "Si 7.763 5.804 21.324", "Si 5.822 1.917 19.977", "Si 5.822 5.842 19.976", "Si 1.936 1.955 19.978", "Si 1.936 5.804 19.978", "Ge 5.844 3.880 18.603", "Si 5.804 -0.005 18.602", "Ge 1.959 -0.006 18.603", "Si 1.918 3.880 18.605", "Ge 3.858 3.881 17.200", "Si 3.901 -0.005 17.200", "Ge 7.745 -0.005 17.198", "Si 0.016 3.881 17.202", "Si 3.882 1.919 15.826", "Si 3.882 5.844 15.826", "Si 7.768 1.959 15.826", "Si 7.768 5.804 15.826", "Si 5.825 1.922 14.480", "Si 5.825 5.842 14.479", "Si 1.940 1.957 14.479", "Si 1.940 5.807 14.479", "Ge 5.845 3.882 13.102", "Si 5.808 -0.003 13.110", "Ge 1.960 -0.003 13.102", "Si 1.923 3.883 13.109", "Ge 3.858 3.884 11.699", "Si 3.908 -0.002 11.708", "Ge 7.743 -0.002 11.699", "Si 0.022 3.884 11.708", "Si 3.885 1.918 10.332", "Si 3.885 5.850 10.332", "Si 7.771 1.965 10.331", "Si 7.771 5.803 10.331", "Si 5.828 1.943 8.988", "Si 5.828 5.828 8.988", "Si 1.943 1.943 8.988", "Si 1.943 5.828 8.988", "Ge 5.828 3.886 7.615", "Si 5.828 0.000 7.615", "Ge 1.943 0.000 7.615", "Si 1.943 3.886 7.615", "H 4.639 3.886 6.652", "H 7.017 3.886 6.652", "H 6.982 0.000 6.680", "H 4.674 0.000 6.680", "H 3.132 0.000 6.652", "H 0.754 0.000 6.652", "H 0.789 3.886 6.680", "H 3.097 3.886 6.680", "Si 1.679 1.050 52.481", "Si 4.828 1.709 52.430", "Si 5.710 2.622 49.633", "Si 2.180 5.305 46.960", "Si 3.245 2.503 47.765", "Si 3.583 0.047 45.867", "Si 0.404 5.378 44.369", "Si 7.315 2.602 43.664", "Si 5.673 6.697 53.103", "Si 6.385 5.461 39.023", "Si 0.850 1.689 49.647", "Si 0.660 5.864 52.518", "Si 1.521 6.097 39.237", "Si 4.856 2.576 41.691", "Si 6.777 0.126 45.521", "Si 2.482 6.904 43.021", "Si 6.316 5.533 50.447", "Si 2.009 1.775 42.005", "Si 6.009 2.263 38.962", "Si 1.287 1.468 39.169", "Si 4.074 5.550 40.940", "Si 0.080 6.869 48.334", "H 1.034 1.482 53.723", "H 5.145 3.003 53.045", "H 1.519 4.835 53.103", "H 4.683 6.057 53.972", "O 3.969 5.897 36.653", "O 4.719 2.313 48.401", "O 1.005 2.556 42.978", "O 2.846 7.589 44.443", "O 5.062 1.910 40.226", "O 1.729 7.692 39.194", "O 7.452 1.583 39.204", "O 3.081 1.427 46.560", "O 4.621 4.153 41.507", "O 1.662 0.203 42.131", "O 6.153 3.872 38.830", "O 3.552 1.986 42.437", "O 3.172 6.572 46.808", "O 2.657 5.416 40.160", "O 7.163 4.145 44.126", "O 6.396 6.178 37.563", "O 1.620 5.530 37.722", "O 1.483 5.638 43.182", "O 5.177 0.094 45.666", "O 5.361 1.671 37.594", "O 7.171 6.200 53.504", "O 1.528 7.214 52.289", "O 1.303 5.027 45.649", "O 7.224 1.559 44.903", "O 7.646 1.824 36.367", "O 5.601 0.539 53.247", "O 3.244 1.429 52.516", "O 1.851 2.242 40.467", "O 3.836 6.500 42.231", "O 2.111 2.341 48.899", "O 0.038 5.714 39.754", "O 5.565 4.156 50.102", "O 0.986 1.847 51.248", "O 6.499 6.359 49.066", "O 0.846 0.119 49.308", "O 1.952 2.136 37.844", "O 0.017 5.313 51.119", "O 6.149 2.269 42.600", "O 7.275 6.708 44.548", "O 5.406 6.317 51.535", "O 7.233 2.360 49.160", "O 7.473 7.644 46.963", "O 3.096 4.015 47.230", "O 1.091 5.622 48.117", "O 5.210 6.112 39.933", "O 5.323 1.677 50.884"]}, "notes_on_the_results": {"warnings": ["The doped cell has a partly filled band. So its step includes the band bending in Si₀.₇₅Ge₀.₂₅ by any carriers that balance the dopant's charge, and isn't a change in the band offset."]}, "run_times": ["r²SCAN relaxation in our DFT code, 45 runs (168 to 336 atoms): 110 to 2,072 s each on 16 vCPUs (AMD EPYC).", "search of the dopant's sites with the learned potential PET-MAD (168 atoms): 723 s on 16 vCPUs (Intel Xeon).", "r²SCAN single point in our DFT code, 28 runs (2 to 336 atoms): 8 to 484 s each on 16 vCPUs (AMD EPYC, Intel Xeon).", "r²SCAN single point in our DFT code, 6 runs (168 to 336 atoms): 248 to 576 s each on 32 vCPUs (AMD EPYC).", "HSE06 single point in our DFT code, 4 runs (168 atoms): 171 to 285 s each on 32 vCPUs (AMD EPYC).", "HSE06 single point in our DFT code, 4 runs (168 atoms): 152 to 170 s each on 16 vCPUs (AMD EPYC).", "r²SCAN band edges of a bulk crystal in our DFT code, 2 runs (8 atoms): 6 to 10 s each on 16 vCPUs (AMD EPYC).", "HSE06 band edges of a bulk crystal in our DFT code (8 atoms): 12 s on 16 vCPUs (AMD EPYC)."]}